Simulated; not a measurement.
{"series": "Core levels of the products of the adsorption of SiMe3(OH) on bare oxides", "what_changes": "the oxide", "about": "These values are gathered from the members' own records, and the series may have further members that aren't given here. A pair of members is compared in the methods that have both. The methods disagree on it if two put it in opposite orders, each by more than any stated margin, and it's otherwise too close to tell if one is within that margin. Signs are counted likewise. A percentage is null where the mean size is within the margin. Agreement between methods doesn't show that they're right.", "quantities": [{"quantity": "Si 2p3/2 binding energy from the clean face's vacuum level, in eV", "methods_and_checks": ["Plane-wave PAW DFT in VASP 6.6.1, as the difference of total energies with and without a core hole, corrected on a surface for the hole's periodic images. Each functional takes the same structure, which r²SCAN+rVV10 in our DFT code relaxed, mostly from a learned potential's proposal. Each element's binding energies are tied to one measured line, so the functionals' agreement on their size shows little, and it's their changes between members that test them. The runs have a frozen core, and on our test molecules r²SCAN's 2p shifts of Al, Si, P and S were on average 6 to 7% larger than all-electron PySCF's, by up to 0.6 eV, and some metals' were off by as large a share or more. A small shift whose initial- and final-state parts nearly cancel can be off by a larger one. A member with unlike atoms of an element gives the sort that its note names. Unless the quantity names an element, that atom can be of another element from one member to the next, as the one that binds comes first. Outside metals each face has its own zero, its vacuum level, so a change of binding energy between faces includes that of their potentials, and spectra wouldn't show it as it stands. Members can differ in their site and coverage, and their own records have the known errors."], "members": [{"member": "bare α-Al₂O₃(0001)", "note": "2p3/2 of Si in C2H7OSi, bonded to O and 2 C, and to O of the surface; its sort is unchecked against measurements", "r²SCAN": 107.37, "HSE06": 107.4, "PBEsol": 107.26}, {"member": "bare monoclinic ZrO₂(-111)", "note": "2p3/2 of Si in C3H9OSi, bonded to O and 3 C; its sort is unchecked against measurements", "r²SCAN": 105.41, "HSE06": 105.43, "PBEsol": 105.39}, {"member": "bare monoclinic HfO₂(-111)", "note": "2p3/2 of Si in C3H9OSi, bonded to O and 3 C; its sort is unchecked against measurements", "r²SCAN": 105.43, "HSE06": 105.44, "PBEsol": 105.4}], "agreement": {"margin": 0.1, "all methods": {"on_each_member's_sign": {"agree": 3, "disagree": 0}, "on_each_pair's_order": {"agree": 2, "disagree": 0, "too_close_to_tell": 1}}, "HSE06 against r²SCAN": {"on_each_member's_sign": {"agree": 3, "disagree": 0}, "on_each_pair's_order": {"agree": 2, "disagree": 0, "too_close_to_tell": 1}, "mean_difference": 0.02, "mean_absolute_difference_as_percent_of_the_mean_size": 0.0, "mean_absolute_difference_in_changes_between_members_as_percent_of_their_mean_size": 1.0}, "PBEsol against r²SCAN": {"on_each_member's_sign": {"agree": 3, "disagree": 0}, "on_each_pair's_order": {"agree": 2, "disagree": 0, "too_close_to_tell": 1}, "mean_difference": -0.0533, "mean_absolute_difference_as_percent_of_the_mean_size": 0.1, "mean_absolute_difference_in_changes_between_members_as_percent_of_their_mean_size": 4.6}}}, {"quantity": "shift from free SiMe3(OH)'s Si bonded to O and 3 C, in eV", "methods_and_checks": ["Plane-wave PAW DFT in VASP 6.6.1, as the difference of total energies with and without a core hole, corrected on a surface for the hole's periodic images. Each functional takes the same structure, which r²SCAN+rVV10 in our DFT code relaxed, mostly from a learned potential's proposal. Each element's binding energies are tied to one measured line, so the functionals' agreement on their size shows little, and it's their changes between members that test them. The runs have a frozen core, and on our test molecules r²SCAN's 2p shifts of Al, Si, P and S were on average 6 to 7% larger than all-electron PySCF's, by up to 0.6 eV, and some metals' were off by as large a share or more. A small shift whose initial- and final-state parts nearly cancel can be off by a larger one. A member with unlike atoms of an element gives the sort that its note names. Unless the quantity names an element, that atom can be of another element from one member to the next, as the one that binds comes first. Outside metals each face has its own zero, its vacuum level, so a change of binding energy between faces includes that of their potentials, and spectra wouldn't show it as it stands. Members can differ in their site and coverage, and their own records have the known errors."], "members": [{"member": "bare α-Al₂O₃(0001)", "note": "2p3/2 of Si in C2H7OSi, bonded to O and 2 C, and to O of the surface; counted from free SiMe3(OH)'s Si bonded to O and 3 C; its sort is unchecked against measurements", "r²SCAN": 0.9, "HSE06": 0.9, "PBEsol": 0.81}, {"member": "bare monoclinic ZrO₂(-111)", "note": "2p3/2 of Si in C3H9OSi, bonded to O and 3 C; counted from free SiMe3(OH)'s Si bonded to O and 3 C; its sort is unchecked against measurements", "r²SCAN": -1.06, "HSE06": -1.07, "PBEsol": -1.07}, {"member": "bare monoclinic HfO₂(-111)", "note": "2p3/2 of Si in C3H9OSi, bonded to O and 3 C; counted from free SiMe3(OH)'s Si bonded to O and 3 C; its sort is unchecked against measurements", "r²SCAN": -1.05, "HSE06": -1.06, "PBEsol": -1.05}], "agreement": {"margin": 0.1, "all methods": {"on_each_member's_sign": {"agree": 3, "disagree": 0}, "on_each_pair's_order": {"agree": 2, "disagree": 0, "too_close_to_tell": 1}}, "HSE06 against r²SCAN": {"on_each_member's_sign": {"agree": 3, "disagree": 0}, "on_each_pair's_order": {"agree": 2, "disagree": 0, "too_close_to_tell": 1}, "mean_difference": -0.00667, "mean_absolute_difference_as_percent_of_the_mean_size": 0.7, "mean_absolute_difference_in_changes_between_members_as_percent_of_their_mean_size": 0.5}, "PBEsol against r²SCAN": {"on_each_member's_sign": {"agree": 3, "disagree": 0}, "on_each_pair's_order": {"agree": 2, "disagree": 0, "too_close_to_tell": 1}, "mean_difference": -0.0333, "mean_absolute_difference_as_percent_of_the_mean_size": 3.3, "mean_absolute_difference_in_changes_between_members_as_percent_of_their_mean_size": 4.6}}}, {"quantity": "O 1s binding energy from the clean face's vacuum level, in eV", "methods_and_checks": ["Plane-wave PAW DFT in VASP 6.6.1, as the difference of total energies with and without a core hole, corrected on a surface for the hole's periodic images. Each functional takes the same structure, which r²SCAN+rVV10 in our DFT code relaxed, mostly from a learned potential's proposal. Each element's binding energies are tied to one measured line, so the functionals' agreement on their size shows little, and it's their changes between members that test them. The runs have a frozen core, and on our test molecules r²SCAN's 2p shifts of Al, Si, P and S were on average 6 to 7% larger than all-electron PySCF's, by up to 0.6 eV, and some metals' were off by as large a share or more. A small shift whose initial- and final-state parts nearly cancel can be off by a larger one. A member with unlike atoms of an element gives the sort that its note names. Unless the quantity names an element, that atom can be of another element from one member to the next, as the one that binds comes first. Outside metals each face has its own zero, its vacuum level, so a change of binding energy between faces includes that of their potentials, and spectra wouldn't show it as it stands. Members can differ in their site and coverage, and their own records have the known errors."], "members": [{"member": "bare α-Al₂O₃(0001)", "note": "1s of O in C2H7OSi, bonded to H and Si, and to Al of the surface; its sort is unchecked against measurements", "r²SCAN": 539.22, "HSE06": 539.18, "PBEsol": 539.16}, {"member": "bare monoclinic ZrO₂(-111)", "note": "1s of O in C3H9OSi, bonded to Si, and to Zr of the surface; its sort is unchecked against measurements", "r²SCAN": 535.15, "HSE06": 535.09, "PBEsol": 535.27}, {"member": "bare monoclinic HfO₂(-111)", "note": "1s of O in C3H9OSi, bonded to Si, and to Hf of the surface; its sort is unchecked against measurements", "r²SCAN": 535.23, "HSE06": 535.16, "PBEsol": 535.34}], "agreement": {"margin": 0.1, "all methods": {"on_each_member's_sign": {"agree": 3, "disagree": 0}, "on_each_pair's_order": {"agree": 2, "disagree": 0, "too_close_to_tell": 1}}, "HSE06 against r²SCAN": {"on_each_member's_sign": {"agree": 3, "disagree": 0}, "on_each_pair's_order": {"agree": 2, "disagree": 0, "too_close_to_tell": 1}, "mean_difference": -0.0567, "mean_absolute_difference_as_percent_of_the_mean_size": 0.0, "mean_absolute_difference_in_changes_between_members_as_percent_of_their_mean_size": 0.7}, "PBEsol against r²SCAN": {"on_each_member's_sign": {"agree": 3, "disagree": 0}, "on_each_pair's_order": {"agree": 2, "disagree": 0, "too_close_to_tell": 1}, "mean_difference": 0.0567, "mean_absolute_difference_as_percent_of_the_mean_size": 0.0, "mean_absolute_difference_in_changes_between_members_as_percent_of_their_mean_size": 4.4}}}, {"quantity": "shift from free SiMe3(OH)'s O bonded to H and Si, in eV", "methods_and_checks": ["Plane-wave PAW DFT in VASP 6.6.1, as the difference of total energies with and without a core hole, corrected on a surface for the hole's periodic images. Each functional takes the same structure, which r²SCAN+rVV10 in our DFT code relaxed, mostly from a learned potential's proposal. Each element's binding energies are tied to one measured line, so the functionals' agreement on their size shows little, and it's their changes between members that test them. The runs have a frozen core, and on our test molecules r²SCAN's 2p shifts of Al, Si, P and S were on average 6 to 7% larger than all-electron PySCF's, by up to 0.6 eV, and some metals' were off by as large a share or more. A small shift whose initial- and final-state parts nearly cancel can be off by a larger one. A member with unlike atoms of an element gives the sort that its note names. Unless the quantity names an element, that atom can be of another element from one member to the next, as the one that binds comes first. Outside metals each face has its own zero, its vacuum level, so a change of binding energy between faces includes that of their potentials, and spectra wouldn't show it as it stands. Members can differ in their site and coverage, and their own records have the known errors."], "members": [{"member": "bare α-Al₂O₃(0001)", "note": "1s of O in C2H7OSi, bonded to H and Si, and to Al of the surface; counted from free SiMe3(OH)'s O bonded to H and Si; its sort is unchecked against measurements", "r²SCAN": 1.09, "HSE06": 1.09, "PBEsol": 1.02}, {"member": "bare monoclinic ZrO₂(-111)", "note": "1s of O in C3H9OSi, bonded to Si, and to Zr of the surface; counted from free SiMe3(OH)'s O bonded to H and Si; its sort is unchecked against measurements", "r²SCAN": -2.99, "HSE06": -3.0, "PBEsol": -2.87}, {"member": "bare monoclinic HfO₂(-111)", "note": "1s of O in C3H9OSi, bonded to Si, and to Hf of the surface; counted from free SiMe3(OH)'s O bonded to H and Si; its sort is unchecked against measurements", "r²SCAN": -2.9, "HSE06": -2.93, "PBEsol": -2.81}], "agreement": {"margin": 0.1, "all methods": {"on_each_member's_sign": {"agree": 3, "disagree": 0}, "on_each_pair's_order": {"agree": 2, "disagree": 0, "too_close_to_tell": 1}}, "HSE06 against r²SCAN": {"on_each_member's_sign": {"agree": 3, "disagree": 0}, "on_each_pair's_order": {"agree": 2, "disagree": 0, "too_close_to_tell": 1}, "mean_difference": -0.0133, "mean_absolute_difference_as_percent_of_the_mean_size": 0.6, "mean_absolute_difference_in_changes_between_members_as_percent_of_their_mean_size": 0.7}, "PBEsol against r²SCAN": {"on_each_member's_sign": {"agree": 3, "disagree": 0}, "on_each_pair's_order": {"agree": 2, "disagree": 0, "too_close_to_tell": 1}, "mean_difference": 0.0467, "mean_absolute_difference_as_percent_of_the_mean_size": 4.0, "mean_absolute_difference_in_changes_between_members_as_percent_of_their_mean_size": 4.7}}}, {"quantity": "C 1s binding energy from the clean face's vacuum level, in eV", "methods_and_checks": ["Plane-wave PAW DFT in VASP 6.6.1, as the difference of total energies with and without a core hole, corrected on a surface for the hole's periodic images. Each functional takes the same structure, which r²SCAN+rVV10 in our DFT code relaxed, mostly from a learned potential's proposal. Each element's binding energies are tied to one measured line, so the functionals' agreement on their size shows little, and it's their changes between members that test them. The runs have a frozen core, and on our test molecules r²SCAN's 2p shifts of Al, Si, P and S were on average 6 to 7% larger than all-electron PySCF's, by up to 0.6 eV, and some metals' were off by as large a share or more. A small shift whose initial- and final-state parts nearly cancel can be off by a larger one. A member with unlike atoms of an element gives the sort that its note names. Unless the quantity names an element, that atom can be of another element from one member to the next, as the one that binds comes first. Outside metals each face has its own zero, its vacuum level, so a change of binding energy between faces includes that of their potentials, and spectra wouldn't show it as it stands. Members can differ in their site and coverage, and their own records have the known errors."], "members": [{"member": "bare α-Al₂O₃(0001)", "note": "1s of C in CH3, bonded to 3 H, and to Al of the surface; its sort is unchecked against measurements", "r²SCAN": 288.14, "HSE06": 288.16, "PBEsol": 288.27}, {"member": "bare monoclinic ZrO₂(-111)", "note": "1s of C in C3H9OSi, bonded to 3 H and Si; its sort is unchecked against measurements", "r²SCAN": 289.17, "HSE06": 289.2, "PBEsol": 289.22}, {"member": "bare monoclinic HfO₂(-111)", "note": "1s of C in C3H9OSi, bonded to 3 H and Si; the mean of 2 at 288.92 and 1 at 289.02 in r²SCAN; its sort is unchecked against measurements", "r²SCAN": 288.95, "HSE06": 288.97, "PBEsol": 289.0}], "agreement": {"margin": 0.1, "all methods": {"on_each_member's_sign": {"agree": 3, "disagree": 0}, "on_each_pair's_order": {"agree": 3, "disagree": 0}}, "HSE06 against r²SCAN": {"on_each_member's_sign": {"agree": 3, "disagree": 0}, "on_each_pair's_order": {"agree": 3, "disagree": 0}, "mean_difference": 0.0233, "mean_absolute_difference_as_percent_of_the_mean_size": 0.0, "mean_absolute_difference_in_changes_between_members_as_percent_of_their_mean_size": 1.0}, "PBEsol against r²SCAN": {"on_each_member's_sign": {"agree": 3, "disagree": 0}, "on_each_pair's_order": {"agree": 3, "disagree": 0}, "mean_difference": 0.0767, "mean_absolute_difference_as_percent_of_the_mean_size": 0.0, "mean_absolute_difference_in_changes_between_members_as_percent_of_their_mean_size": 7.8}}}, {"quantity": "shift from free SiMe3(OH)'s C bonded to 3 H and Si, in eV", "methods_and_checks": ["Plane-wave PAW DFT in VASP 6.6.1, as the difference of total energies with and without a core hole, corrected on a surface for the hole's periodic images. Each functional takes the same structure, which r²SCAN+rVV10 in our DFT code relaxed, mostly from a learned potential's proposal. Each element's binding energies are tied to one measured line, so the functionals' agreement on their size shows little, and it's their changes between members that test them. The runs have a frozen core, and on our test molecules r²SCAN's 2p shifts of Al, Si, P and S were on average 6 to 7% larger than all-electron PySCF's, by up to 0.6 eV, and some metals' were off by as large a share or more. A small shift whose initial- and final-state parts nearly cancel can be off by a larger one. A member with unlike atoms of an element gives the sort that its note names. Unless the quantity names an element, that atom can be of another element from one member to the next, as the one that binds comes first. Outside metals each face has its own zero, its vacuum level, so a change of binding energy between faces includes that of their potentials, and spectra wouldn't show it as it stands. Members can differ in their site and coverage, and their own records have the known errors."], "members": [{"member": "bare α-Al₂O₃(0001)", "note": "1s of C in CH3, bonded to 3 H, and to Al of the surface; counted from free SiMe3(OH)'s C bonded to 3 H and Si; its sort is unchecked against measurements", "r²SCAN": -1.72, "HSE06": -1.72, "PBEsol": -1.65}, {"member": "bare monoclinic ZrO₂(-111)", "note": "1s of C in C3H9OSi, bonded to 3 H and Si; counted from free SiMe3(OH)'s C bonded to 3 H and Si; its sort is unchecked against measurements", "r²SCAN": -0.69, "HSE06": -0.69, "PBEsol": -0.69}, {"member": "bare monoclinic HfO₂(-111)", "note": "1s of C in C3H9OSi, bonded to 3 H and Si; the mean of 2 at -0.94 and 1 at -0.84 in r²SCAN; counted from free SiMe3(OH)'s C bonded to 3 H and Si; its sort is unchecked against measurements", "r²SCAN": -0.91, "HSE06": -0.91, "PBEsol": -0.92}], "agreement": {"margin": 0.1, "all methods": {"on_each_member's_sign": {"agree": 3, "disagree": 0}, "on_each_pair's_order": {"agree": 3, "disagree": 0}}, "HSE06 against r²SCAN": {"on_each_member's_sign": {"agree": 3, "disagree": 0}, "on_each_pair's_order": {"agree": 3, "disagree": 0}, "mean_difference": 0.0, "mean_absolute_difference_as_percent_of_the_mean_size": 0.0, "mean_absolute_difference_in_changes_between_members_as_percent_of_their_mean_size": 0.0}, "PBEsol against r²SCAN": {"on_each_member's_sign": {"agree": 3, "disagree": 0}, "on_each_pair's_order": {"agree": 3, "disagree": 0}, "mean_difference": 0.02, "mean_absolute_difference_as_percent_of_the_mean_size": 2.4, "mean_absolute_difference_in_changes_between_members_as_percent_of_their_mean_size": 7.8}}}, {"quantity": "shift from the substrate's own line, of a surface atom that the species has changed, in eV", "methods_and_checks": ["Plane-wave PAW DFT in VASP 6.6.1, as the difference of total energies with and without a core hole, corrected on a surface for the hole's periodic images. Each functional takes the same structure, which r²SCAN+rVV10 in our DFT code relaxed, mostly from a learned potential's proposal. Each element's binding energies are tied to one measured line, so the functionals' agreement on their size shows little, and it's their changes between members that test them. The runs have a frozen core, and on our test molecules r²SCAN's 2p shifts of Al, Si, P and S were on average 6 to 7% larger than all-electron PySCF's, by up to 0.6 eV, and some metals' were off by as large a share or more. A small shift whose initial- and final-state parts nearly cancel can be off by a larger one. A member with unlike atoms of an element gives the sort that its note names. Unless the quantity names an element, that atom can be of another element from one member to the next, as the one that binds comes first. Outside metals each face has its own zero, its vacuum level, so a change of binding energy between faces includes that of their potentials, and spectra wouldn't show it as it stands. Members can differ in their site and coverage, and their own records have the known errors."], "members": [{"member": "bare α-Al₂O₃(0001)", "note": "1s of surface O bonded to 2 Al, and to Si of the species; its sort is unchecked against measurements", "r²SCAN": 1.44, "HSE06": 1.45, "PBEsol": 1.35}, {"member": "bare monoclinic ZrO₂(-111)", "note": "3d5/2 of surface Zr bonded to 6 O, and to O of the species; its sort is unchecked against measurements", "r²SCAN": -0.23, "HSE06": -0.24, "PBEsol": -0.24}, {"member": "bare monoclinic HfO₂(-111)", "note": "4f7/2 of surface Hf bonded to 6 O, and to O of the species; its sort is unchecked against measurements", "r²SCAN": -0.26, "HSE06": -0.26, "PBEsol": -0.26}], "agreement": {"margin": 0.1, "all methods": {"on_each_member's_sign": {"agree": 3, "disagree": 0}, "on_each_pair's_order": {"agree": 2, "disagree": 0, "too_close_to_tell": 1}}, "HSE06 against r²SCAN": {"on_each_member's_sign": {"agree": 3, "disagree": 0}, "on_each_pair's_order": {"agree": 2, "disagree": 0, "too_close_to_tell": 1}, "mean_difference": 0.0, "mean_absolute_difference_as_percent_of_the_mean_size": 1.0, "mean_absolute_difference_in_changes_between_members_as_percent_of_their_mean_size": 1.2}, "PBEsol against r²SCAN": {"on_each_member's_sign": {"agree": 3, "disagree": 0}, "on_each_pair's_order": {"agree": 2, "disagree": 0, "too_close_to_tell": 1}, "mean_difference": -0.0333, "mean_absolute_difference_as_percent_of_the_mean_size": 5.2, "mean_absolute_difference_in_changes_between_members_as_percent_of_their_mean_size": 5.3}}}]}